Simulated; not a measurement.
{"material": "amorphous Ge₁₅Te₅₀S₃₅", "nominal_atomic_percent": {"Ge": 15.0, "S": 35.0, "Te": 50.0}, "how_its_cells_were_made": "A learned potential (a NEP) cooled 6 melts of about 100 atoms (starting temperature 1200 K) at 0.7 K/ps, under 0.3 GPa, and another, PET-MAD, annealed them. VASP, in r²SCAN+rVV10 without spin, then relaxed each glass's atoms and volume at 0 K. The melts were cooled under a load, which was chosen to bring six trial glasses near their measured densities. So fast a quench leaves more disorder than a real glass has, and the composition may really crystallise or unmix.", "caution": "Some of these results are doubtful; see the notes after them.", "cell": "Number 5 of 6. One cell's values scatter about the glass's.", "atoms_in_the_cell": {"Ge": 15, "S": 35, "Te": 50}, "structure": {"method": "A learned potential's quench, last relaxed in r²SCAN+rVV10 by our DFT code.", "cubic_cell_side_angstrom": 14.755, "positions_angstrom": {"Ge": [[9.18, 2.93, 0.04], [1.38, 3.41, 8.64], [10.99, 10.53, 3.97], [0.52, 3.74, 2.4], [12.98, 3.03, 4.77], [9.3, 7.5, 4.92], [13.79, 3.05, 10.47], [5.92, 14.0, 4.0], [6.5, 7.86, 2.89], [11.69, 5.78, 6.81], [12.07, 2.08, 1.61], [8.71, 3.06, 11.86], [1.53, 2.21, 5.37], [7.74, 11.2, 3.2], [13.54, 7.98, 7.52]], "S": [[1.83, 10.65, 8.38], [10.19, 7.0, 2.96], [2.94, 0.79, 6.17], [9.5, 5.88, 6.44], [7.95, 4.33, 13.59], [7.3, 2.33, 10.39], [7.63, 13.38, 2.66], [9.18, 9.23, 13.84], [7.1, 7.63, 5.02], [13.81, 4.78, 3.68], [6.11, 10.01, 2.23], [11.25, 2.14, 3.69], [1.24, 5.26, 0.89], [12.92, 7.14, 5.54], [0.18, 1.59, 9.2], [5.26, 12.24, 5.22], [4.22, 14.55, 2.61], [10.13, 9.46, 5.75], [0.2, 4.88, 9.83], [1.14, 4.09, 6.55], [11.67, 2.91, 9.75], [11.19, 3.83, 0.5], [9.49, 1.38, 13.17], [13.11, 10.14, 7.7], [4.63, 6.74, 2.78], [8.19, 1.91, 1.74], [2.34, 3.01, 3.43], [14.28, 1.26, 5.12], [9.6, 10.48, 2.24], [12.14, 6.74, 8.78], [14.31, 1.95, 1.44], [0.95, 7.48, 7.96], [12.84, 9.5, 3.23], [12.25, 3.61, 6.78], [3.53, 3.18, 9.24]], "Te": [[4.1, 9.88, 10.73], [4.66, 5.8, 11.94], [11.9, 14.51, 10.93], [1.5, 7.36, 12.15], [10.15, 12.66, 7.76], [12.26, 12.08, 12.21], [7.95, 9.23, 10.15], [2.49, 9.4, 13.75], [4.78, 4.08, 7.39], [5.63, 10.27, 13.17], [3.01, 9.71, 5.23], [12.83, 10.08, 0.9], [5.39, 13.61, 10.12], [6.2, 1.25, 5.69], [13.07, 13.18, 2.27], [13.63, 8.31, 12.17], [2.78, 0.63, 13.48], [8.39, 11.48, 13.38], [8.83, 1.62, 6.34], [14.55, 10.64, 9.67], [13.94, 2.91, 13.02], [2.13, 7.16, 5.9], [1.89, 3.16, 12.75], [12.6, 13.89, 8.39], [4.71, 12.59, 14.59], [4.84, 6.71, 8.11], [6.75, 6.32, 10.15], [6.58, 14.48, 13.98], [1.81, 11.75, 12.02], [2.65, 14.09, 9.97], [9.96, 8.18, 11.8], [8.27, 6.6, 1.46], [4.97, 6.4, 14.72], [2.81, 9.15, 2.55], [14.55, 13.02, 13.48], [10.62, 4.62, 11.09], [11.39, 14.56, 0.55], [9.19, 11.86, 10.58], [2.09, 12.96, 7.52], [0.28, 7.37, 1.48], [1.53, 11.65, 1.84], [7.42, 11.24, 5.77], [4.59, 3.65, 0.49], [5.22, 1.32, 12.06], [2.32, 13.51, 3.71], [6.27, 3.22, 2.51], [11.59, 12.97, 4.62], [8.73, 0.16, 8.64], [5.51, 11.08, 8.72], [12.55, 7.37, 14.61]]}}, "density": {"method": "The volume that VASP's r²SCAN+rVV10 gave after the learned potential's quench.", "known_error": "It was about 4% under the measured density in 32 chalcogenide glasses and films.", "g_per_cm3": 4.44}, "thermal_conductivity": {"method": "Calculated by the harmonic theory of Allen and Feldman, in r²SCAN+rVV10 without spin, by our plane-wave PAW DFT code. That relaxed the cell's atoms again at its volume, to 0.003 eV/Å, and found its force constants by perturbation theory, at 300 eV and Γ. They were interpolated to 4×4×4 wavevectors, with the long-ranged forces of the Born charges. A mode's diffusivity sums its couplings to the others by the heat flux, and we gave that sum's delta function a Gaussian's standard deviation of 0.4 meV, which is four spacings of the lower half of the modes. The modes have Bose–Einstein statistics, and the structure is frozen at every temperature. Anharmonicity, the long free paths of sound waves, any electrons' heat and a film's interfaces are left out.", "known_error": "It usually reads low, and it failed its check on changes. For about 35 chalcogenide glasses and films at room temperature, it gave a median of about 0.75 of the measured value, and 0.6 to 1.15 for eight in ten. Most bulk selenides read about 0.7, as did Ge₂Sb₂Te₅, the best-measured film, while one laboratory's films and two Te-rich glasses mostly read high. It followed the changes among bulk Ge–Ga–Se glasses, but among like tellurides it did worse than assuming none. Other temperatures are unchecked, and many such glasses soften or crystallise below 600 K.", "at_300_k_w_per_m_k": 0.131, "along_x_y_and_z_at_300_k_w_per_m_k": [0.139, 0.124, 0.131], "by_temperature_w_per_m_k": {"100 K": 0.119, "150 K": 0.126, "200 K": 0.129, "250 K": 0.13, "300 K": 0.131, "400 K": 0.132, "500 K": 0.133, "600 K": 0.133}}, "dielectric_response": {"method": "Perturbation theory in r²SCAN+rVV10 by our DFT code, on one shifted k-point, with the ions' part from the harmonic modes at Γ. One soft mode can dominate that part in a cell.", "known_error": "These weren't checked against measurements, and defect levels in a quenched cell's gap can inflate them. In 99 chalcogenide cells the electronic constant was a median 6% above that of a method in VASP, and the static one 9%. In this cell, the program warned that the k-points may be too few for this response.", "electronic_dielectric_constant": 10.3, "static_dielectric_constant": 18.5, "mean_born_charges_e": {"Ge": 2.86, "S": -1.64, "Te": 0.29}}, "notes_on_the_results": {"caution": ["Some or all of this glass's cells have partly unmixed, into domains about as wide as a cell. So the values can depend on the cell's size, and needn't be a uniform glass's. "]}, "run_times": ["r²SCAN+rVV10 relaxation, perturbation theory with a field and Allen–Feldman sums in our DFT code (100 atoms): 1,035 s on 16 vCPUs (AMD EPYC)."]}